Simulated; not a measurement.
{"formula": "NdTl3", "space_group": "Pm-3m", "property": "optical response and colour of a metal", "method": {"name": "r²SCAN", "program": "our DFT code", "known_error": "In our tests on 21 metals, its reflectance near 633 nm missed the measured one by 4 percentage points in the median, but by 19 to 28 in copper, TiN and AuAl₂, and in an earlier test by 38 in VN."}, "notes": ["The spectrum is that of independent particles, without local fields or spin–orbit coupling. The free electrons' damping isn't calculated, but taken as 0.1 eV. The transitions between bands are smeared by 0.1 eV, and their lifetimes, which would smooth peaks and dips, are left out.", "A reflectance is a flat surface's at normal incidence, and the colour is that of its mirror reflection in daylight. They and ε are means over polarisations. The film is free-standing and has that mean ε, and the sunlight is AM1.5G. The sphere is far smaller than the wavelength, and a value for a range is a mean over photon energy.", "The 4f electrons of Nd are held in the core, so every transition from or to them is missing.", "The lowest plasmon is taken as the first energy at which ε₁ rises through zero with an ε₂ under 2, or under 5 if that zero is sharp. The strongest peak of energy loss can lie far higher. Over 8 eV ε₁ often grazes zero, so the plasmon can be many eV wide, and another zero could have counted. Its energy hasn't been tested against measurement.", "The remaining notes are on the crystal's structure and ground state.", "Nd is calculated as trivalent, with its 4f electrons held in the core, so their moment and levels are left out. Its PAW file is pslibrary's, regenerated with an added f projector that was set by agreement with VASP.", "The ground state's values with spin–orbit coupling are our DFT code's without it, plus the changes that VASP finds in r²SCAN, since our DFT code can't add it with our PAW files that hold 4f electrons in the core."], "values": {"unscreened_plasma_energy_of_free_electrons_eV": 5.99, "lowest_plasmon_eV": 10.97, "interband_onset_eV": null, "reflectance_percent": {"450 nm": 59, "550 nm": 71, "633 nm": 72, "650 nm": 71}, "permittivity_at_633_nm": {"ε1": -16, "ε2": 21}, "interband_ε2": {"0.5 eV": 98, "0.75 eV": 57, "1 eV": 40, "1.25 eV": 33, "1.5 eV": 27, "2 eV": 19, "3 eV": 12, "5 eV": 5.0}, "plasmonic_quality_−ε1/ε2_at_633_nm": 0.79, "colour_CIELAB": {"L*": 87, "a*": -3, "b*": 8, "C*": 8}, "sunlight_absorbed_by_an_opaque_piece_percent": 27, "daylight_through_a_10_nm_film_percent": 23, "absorption_of_a_small_sphere_in_water_um2_per_um3": {"400 to 700 nm": 16, "700 to 1350 nm": 3.4}, "mean_interband_ε2_from_800_to_2500_nm": 46}, "structure": {"cell": {"a": 4.796}, "sites": [["Nd", "1a", 0, 0, 0], ["Tl", "3c", 0, 0.5, 0.5]], "relaxed_in": "r²SCAN", "starting_structure": "a measured one from the Crystallography Open Database"}, "ground_state": {"method": "r²SCAN", "program": "our DFT code", "energy_above_hull_meV_per_atom": 0, "magnetic_order_without_4f_moments": "none"}, "notes_on_the_results": {"notes": ["With the transitions between bands, the lowest plasmon lies at 10.97 eV, where the mean ε₁ rises through zero and ε₂, with the free electrons' part, is 0.44.", "The mean ε₂ of the transitions between bands is already over 1 at 0.3 eV, the lowest energy that is looked at, so no onset is given. A clear window, in which it stays under 1 just above the plasmon, is looked for only where the plasmon lies under 5 eV.", "The absorption of a small sphere of it in water has no strong, clear peak between 0.5 and 5 eV, but rises to 104 μm² per μm³ by 5 eV. The sphere's plasmon needs ε₁ near −3.5 and a small ε₂.", "The remaining notes are on the crystal's structure and ground state.", "Spin–orbit coupling takes the ground state's density of states at the Fermi level from 0.47 to 0.58 per eV per atom."]}, "run_times": {"this_property": ["Our DFT code, r²SCAN single point with independent-particle optics (4 atoms, 9×9×9 k-mesh, 36 empty bands): 1.7 min on 4 vCPUs (AMD EPYC)."]}}